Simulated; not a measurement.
{"material": "amorphous Ti₃₇La₃₆Hf₂₇ oxide", "nominal_atomic_percent": {"Hf": 9.57, "La": 12.77, "O": 64.54, "Ti": 13.12}, "how_its_cells_were_made": "The learned potential PET-MAD-S 1.6 cooled 6 melts of about 99 atoms (starting temperature 4100 to 4500 K) at 90 to 99 K/ps, with its pressure corrected to DFT's, to 45% of their starting temperature, and then to 300 K in a few ps. VASP, in r²SCAN+rVV10 without spin, then relaxed each glass's atoms and volume at 0 K. Springs kept the hot anions from pairing. So fast a quench leaves more disorder than a real glass has, and the composition may really crystallise or unmix.", "cells": 6, "density": {"method": "The volume that VASP's r²SCAN+rVV10 gave after the learned potential's quench.", "known_error": "It was 4% from the measured density (root mean square) in 45 oxide glasses and dense films.", "g_per_cm3": 6.31}, "thermal_conductivity": {"method": "Calculated by the harmonic theory of Allen and Feldman, in r²SCAN+rVV10 without spin, by our plane-wave PAW DFT code. That relaxed each cell's atoms again at its volume, to 0.003 eV/Å, and found its force constants by perturbation theory, at 500 eV and Γ. They were interpolated to 4×4×4 wavevectors, with the long-ranged forces of the Born charges. A mode's diffusivity sums its couplings to the others by the heat flux, and we gave that sum's delta function a Gaussian's standard deviation of 1 to 1.1 meV, which is four spacings of the lower half of the modes. The modes have Bose–Einstein statistics, and the structure is frozen at every temperature. Anharmonicity, the long free paths of sound waves, any electrons' heat and a film's interfaces are left out.", "known_error": "It usually reads low, and it failed its check on films. For about 55 bulk oxide glasses at room temperature, it gave a median 0.8 of the measured value, and 0.65 to 1.1 for eight in ten. About a quarter of those were measured as diffusivities, which we multiplied by our own heat capacities. For 19 oxide and nitride films the median was 0.8 too, but that range was 0.5 to 1.6, and it predicted the changes between one laboratory's films no better than assuming none. In–Zn and In–Ga–Zn oxides read 0.45 to 0.75, and no oxide of Hf or Zr could be checked. Other temperatures are nearly unchecked, and the cold values can be much lower still, as Si₃N₄'s was at 100 K.", "numerical_tests": "In tests on three to fourteen oxide cells each, other k-points, a higher cutoff or HSE06 moved the value at 300 K by under 2%. Twice the atoms moved Al₂O₃'s by 2%, and SiO₂'s by −1 ± 8%. VASP's force constants, with our own sum, agreed within 3% in two cells.", "cautions": ["Some of these results are doubtful; see the notes after them."], "at_300_k_w_per_m_k": 0.785, "its_standard_error_over_the_cells": 0.01, "by_cell_at_300_k_w_per_m_k": {"1": 0.746, "2": 0.782, "3": 0.797, "4": 0.836, "5": 0.762, "6": 0.788}, "thermal_diffusivity_at_300_k_mm2_per_s": 0.332, "by_temperature_w_per_m_k": {"100 K": 0.385, "150 K": 0.535, "200 K": 0.647, "250 K": 0.727, "300 K": 0.785, "400 K": 0.857, "500 K": 0.898, "600 K": 0.922}, "notes_on_the_results": {"cautions": ["In cell 1, some interpolated modes away from Γ are imaginary, and are left out."]}}, "minimum_thermal_conductivity": {"method": "Cahill and Pohl's formula, for comparison, with the speeds of sound from Voigt's averages of VASP's r²SCAN+rVV10 elastic constants. For those a learned potential proposed how the ions follow a strain.", "known_error": "For about 75 oxides and nitrides, the value at 300 K was a median 1.0 times the measured one, and 0.7 to 1.6 for eight in ten. Such cells' Young's moduli average about a fifth under the measured ones, so the speeds are probably a tenth low.", "longitudinal_and_transverse_speeds_km_per_s": [4.98, 2.55], "at_300_k_w_per_m_k": 0.89, "at_high_temperature_w_per_m_k": 0.99}, "thermodynamics": {"method": "Our harmonic sums over the same r²SCAN+rVV10 modes of our DFT code, at constant volume.", "known_error": "They weren't checked against measurements. They leave out anharmonicity, expansion, the glass transition and the configurational entropy.", "heat_capacity_j_per_g_k": {"100 K": 0.161, "150 K": 0.24, "200 K": 0.3, "250 K": 0.343, "300 K": 0.375, "400 K": 0.414, "500 K": 0.436, "600 K": 0.45}, "vibrational_entropy_at_300_k_j_per_k_and_mole_of_atoms": 20.9, "zero_point_energy_mev_per_atom": 64.9}, "vibrations": {"method": "Our sums over the same harmonic r²SCAN+rVV10 modes and Allen–Feldman diffusivities of our DFT code, with the cells pooled. A participation ratio is 1 where all atoms share a mode's energy equally.", "known_error": "They weren't checked against measurements. In four cells of various glasses, VASP's wavenumbers agreed within about 5 cm⁻¹ (root mean square). So small a cell describes the lowest band poorly, and overstates a localised mode's participation ratio.", "columns": ["per cent of the modes", "their mean diffusivity in mm²/s", "per cent of the conductivity at 300 K", "their mean participation ratio at Γ", "per cent of the infrared intensity at Γ, by the Born charges of every cell"], "by_wavenumber_per_cm": {"0 to 50": [1.9, 0.798, 5.9, 0.14, 0.2], "50 to 100": [8.5, 0.467, 15.3, 0.21, 1.0], "100 to 150": [10.1, 0.367, 14.0, 0.26, 2.6], "150 to 200": [9.2, 0.305, 10.4, 0.38, 5.8], "200 to 250": [8.7, 0.277, 8.5, 0.43, 7.2], "250 to 300": [8.3, 0.269, 7.6, 0.41, 10.2], "300 to 350": [8.0, 0.29, 7.5, 0.39, 11.1], "350 to 400": [7.7, 0.309, 7.1, 0.37, 11.4], "400 to 450": [7.0, 0.306, 6.0, 0.36, 9.2], "450 to 500": [6.2, 0.282, 4.5, 0.31, 7.4], "500 to 550": [5.7, 0.291, 3.9, 0.28, 9.8], "550 to 600": [4.4, 0.318, 3.0, 0.29, 6.6], "600 to 650": [3.6, 0.308, 2.1, 0.25, 6.5], "650 to 700": [2.7, 0.318, 1.5, 0.27, 4.3], "700 to 750": [3.0, 0.3, 1.4, 0.23, 2.7], "750 to 800": [2.8, 0.236, 0.9, 0.17, 2.1], "800 to 850": [1.5, 0.164, 0.3, 0.11, 1.1], "850 to 900": [0.5, 0.057, 0.0, 0.03, 0.7]}}, "dielectric_response": {"method": "Perturbation theory in r²SCAN+rVV10 by our DFT code, on a shifted 2×2×2 mesh, with the ions' part from the harmonic modes at Γ. One soft mode can dominate that part in a cell, so these are medians over every cell.", "known_error": "These weren't themselves checked against measurements. In 356 oxide cells both constants were a median 2% above those of a method in VASP, whose static constant erred by about 25% against measured oxides. That one was 1.6 to 1.8 times too high for five of nine films with much La or Zr, and only 0.4 to 0.6 of the four highest measured constants, those of Nb₂O₅, SrTa₂O₆, LaLuO₃ and a bismuth borate.", "electronic_dielectric_constant": 4.5, "static_dielectric_constant": 24.2, "mean_born_charges_e": {"Hf": 5.04, "La": 4.29, "O": -2.53, "Ti": 4.6}}, "run_times": ["r²SCAN+rVV10 relaxation, perturbation theory with a field and Allen–Feldman sums in our DFT code, 6 runs (96 to 104 atoms): 695 to 873 s each on 16 vCPUs (AMD EPYC)."]}